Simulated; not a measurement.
{"formula": "RbPbPS4", "space_group": "P2_12_12_1", "property": "lattice thermal conductivity", "of": {"temperature_K": 600}, "method": {"name": "the phonons' Boltzmann equation by relaxation times, with three-phonon and isotope scattering, and wave-like tunnelling between branches, on forces from r²SCAN+rVV10", "program": "The DFT code and phono3py 4.13, with our own scripts for the force constants", "known_error": "In our tests near 300 K, some in PBEsol, crystals that were too anharmonic for this method or had imaginary modes came out at 0.3 to 4 times the measured value."}, "notes": ["Wavevectors q are in the reciprocal axes of the conventional cell.", "The vibrations are calculated without spin–orbit coupling, which can shift them with such heavy atoms.", "The remaining notes are on the crystal's structure and ground state.", "The gap in r²SCAN+rVV10 is typically 20 to 30% too narrow, by our tests.", "With spin–orbit coupling a gap in r²SCAN+rVV10 is usually too narrow, so it needn't be nearer the real one than the gap without."], "caution": "Some of these results are doubtful; see the notes after them.", "values": {}, "structure": {"cell": {"a": 6.435, "b": 6.712, "c": 17.191}, "sites": [["Rb", "4a", 0.0114, 0.0045, 0.0423], ["Pb", "4a", 0.2117, 0.5262, 0.7302], ["P", "4a", 0.2191, 0.0114, 0.3476], ["S", "4a", 0.0438, 0.5062, 0.0866], ["S", "4a", 0.098, 0.7502, 0.8745], ["S", "4a", 0.1114, 0.2411, 0.8675], ["S", "4a", 0.1511, 0.0336, 0.2304]], "relaxed_in": "r²SCAN+rVV10", "starting_structure": "a measured one from the Crystallography Open Database"}, "ground_state": {"method": "r²SCAN+rVV10", "program": "dft", "energy_above_hull_meV_per_atom": 0, "magnetic_order": "none"}, "notes_on_the_results": {"notes": ["The conductivity isn't settled, since the fitted force constants give imaginary phonons, among them one of 3i cm⁻¹ at q = (0, 0, 1/6) (in the Brillouin zone of P2_12_12_1), with 46% of its kinetic energy on Pb, 29% on S and 18% on Rb, which may be the fit's error or a real instability.", "With the imaginary modes simply left out, phono3py gives 0.32 W/(m K) at 600 K, as a mean over directions, with principal values from 0.24 to 0.42. That is by relaxation times and tunnelling, and without four-phonon scattering. It may be far off, and counts as no value. In our test in DFT, five real crystals with modes of up to 110i cm⁻¹ came out at 0.3 to 1.9 times their measured conductivities.", "In its harmonic spectrum, by frozen waves, a mode at Γ or on the zone's boundary is too soft, beside the calculation's noise, to be sure of its frequency or that it's real."]}, "run_times": {"this_property": ["Drawing of randomly displaced supercells: 2 s on 4 vCPUs (AMD EPYC).", "r²SCAN+rVV10 single point, 74 runs: from 10 s (84 atoms, 3 k-points) to 2.1 min (140 atoms, 4 k-points) on 16 vCPUs, summing to 32 min.", "r²SCAN DFPT permittivity and Born charges with their ground state (28 atoms, 24 k-points, further k-points of its own for the field's response): 49 s on 16 vCPUs (AMD EPYC).", "phono3py, harmonic phonons, after a fit of force constants to given forces (28 atoms, 189 q-points): 4.3 min on 16 vCPUs (Intel Xeon).", "phono3py, phonon Boltzmann transport by relaxation times with three-phonon scattering, after a fit of force constants to given forces (28 atoms, 189 q-points): 5.8 min on 16 vCPUs (Intel Xeon).", "Together these used 12 vCPU-hours."]}}